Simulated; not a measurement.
{"formula": "Mg2Sn", "space_group": "Fm-3m", "property": "infrared spectrum", "method": {"name": "r²SCAN, from the harmonic vibrations at Γ and the Born charges", "program": "dft", "known_error": "In our tests of r²SCAN on 200 measured infrared and Raman lines of 41 crystals, half of the frequencies were within 1.6% and nine in ten within 7%, soft ones worst, but no intensity was compared with a measurement."}, "notes": ["By symmetry, the optical modes are T2g, seen in Raman spectra alone; and T1u, seen in infrared spectra alone.", "The lines are at their harmonic, transverse frequencies. Stability away from Γ wasn't calculated. Intensities are areas, averaged over directions and for a mole of the formula as it's written. A relative one has the largest as 100, and is null where symmetry forbids the line. Only the main shares of the kinetic energy are given.", "The remaining notes are on the crystal's structure and ground state.", "With spin–orbit coupling a gap in r²SCAN is usually too narrow, so it needn't be nearer the real one than the gap without."], "caution": "Some of these results are doubtful; see the notes after them.", "values": {"infrared_active_lines": 1, "strongest_line_cm-1": null}, "structure": {"cell": {"a": 6.761}, "sites": [["Mg", "8c", 0.25, 0.25, 0.25], ["Sn", "4a", 0, 0, 0]], "relaxed_in": "r²SCAN", "starting_structure": "a measured one from the Crystallography Open Database"}, "measured": ["The measured highest Raman-active phonon that isn't an LO mode is 221 cm⁻¹, at room temperature, by Raman scattering, on a polycrystal (Yasseri et al., Physica Status Solidi (RRL) – Rapid Research Letters, 2020).", "A measured frequency includes anharmonicity, which a harmonic one leaves out, and a mode that the measurement doesn't see can lie higher."], "ground_state": {"method": "r²SCAN", "program": "dft", "energy_above_hull_meV_per_atom": 0, "magnetic_order": "none"}, "notes_on_the_results": {"notes": ["In r²SCAN the gap is only 0.20 eV, under the 0.3 eV that we ask of an infrared spectrum. So the spectrum's numbers are only as calculated, and none but the number of lines counts as a value.", "The Born charges, as means over directions and each element's atoms, are 1.87 for Mg and −3.74 for Sn. A flat surface's strongest phonon polariton, at which the permittivity is −1, lies at 231 cm⁻¹.", "Spin–orbit coupling closes the gap in r²SCAN, so these values, which leave it out, may be far off.", "The remaining notes are on the crystal's structure and ground state.", "In r²SCAN, a gap as narrow as this crystal's is often half the real one, or less."]}, "run_times": {"this_property": ["r²SCAN DFPT Γ-point phonons, permittivity and Born charges with their ground state (3 atoms, 6×6×6 k-mesh, 10×10×10 k-mesh for the field's response in a reduced basis): 60 s on 4 vCPUs (AMD EPYC)."]}}